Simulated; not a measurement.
{"formula": "Y5Mo2O12", "space_group": "C2", "property": "pair of antisites", "of": {"defect": "Mo and Y on each other's sites", "charge": 0}, "method": {"name": "r²SCAN+U (U = 2.7 eV on Mo) supercell, relaxed in a fixed cell", "program": "dft", "known_error": "It wasn't checked against measurement; in seven tests a larger cell changed it by up to 0.34 eV, and may change it by more where the two atoms aren't neighbours or leave their sites."}, "notes": ["Those differ slightly, which adds to the error of any difference between the runs, and can by itself fail a check.", "Two nearby atoms of unlike elements, from among Mo and Y, were exchanged in a ferromagnetic supercell of 114 atoms that repeats every 11.8 Å, and all atoms were relaxed in the fixed cell.", "Only the neutral defect was calculated, though in a crystal with a gap a charged one may cost less.", "An element's sites are numbered in the order in which the structure lists them.", "The remaining notes are on the crystal's structure and ground state.", "The gap in r²SCAN+U may be too narrow, but a U on Mo or W can also open a gap in a crystal that is really a metal.", "r²SCAN+U can choose the wrong magnetic order, or give one to a crystal that really has none.", "With a U, an order of the d orbitals can distort a crystal far more than it really does."], "caution": "Some of these results are doubtful; see the notes after them.", "values": {"energy_to_exchange_two_nearby_atoms_eV": 2.46}, "structure": {"cell": {"a": 12.268, "b": 5.753, "c": 7.484, "beta": 107.96}, "sites": [["Y", "2a", 0, 0, 0], ["Y", "4c", 0.1864, 0.5042, 0.3231], ["Y", "4c", 0.1949, 0.4998, 0.861], ["Mo", "2b", 0, 0.2381, 0.5], ["Mo", "2b", 0, 0.7938, 0.5], ["O", "4c", 0.0003, 0.0137, 0.2972], ["O", "4c", 0.0004, 0.5124, 0.6831], ["O", "4c", 0.1535, 0.7502, 0.0728], ["O", "4c", 0.1562, 0.2539, 0.0774], ["O", "4c", 0.1589, 0.7503, 0.5816], ["O", "4c", 0.1684, 0.2654, 0.5835]], "relaxed_in": "r²SCAN+U (U = 2.7 eV on Mo)", "starting_structure": "a measured one from the Crystallography Open Database"}, "ground_state": {"method": "r²SCAN+U", "program": "dft", "energy_above_hull_meV_per_atom": 0, "magnetic_order": "ferromagnetic"}, "notes_on_the_results": {"notes": ["The cheapest pair is Mo1–Y3 (3.36 Å), whose exchange takes 2.46 eV.", "The mean distance to the atoms that were nearest to each site goes from 2.02 to 2.20 Å with Y on Mo1's site (6 O) and from 2.34 to 2.17 Å with Mo on Y3's site (7 O, which end at 2.08 to 2.30 Å). The only distance that shortens by 0.4 Å or more, to under 3.6 Å, is O–O, from 3.95 to 3.47 Å.", "The exchanged atoms' moments: Mo +1.2 μB, against +0.7 on its own site. Each is counted in a sphere whose size follows the atom's shortest bond, so part of a change can come from that. The crystal's gap in r²SCAN+U is 1.25 eV, and the swap leaves no level deep in it, and no free electrons or holes.", "With a U, electrons can settle in several states. Those beside the swap weren't fully searched, and no start moved an electron between atoms, so a lower state may have been missed.", "The swap is set against the supercell relaxed without it, which lies 0.04 eV under the undistorted crystal. A learned potential (PET-OMat) gave DFT its first guesses, and found no other low minimum by pushing the atoms around this pair, leaving aside any in which it goes back. Also relaxed: Mo1–Y1 (3.98 Å), 0.02 eV higher; Mo2–Y1 (3.93 Å), 0.04 eV higher; Mo2–Y3 (3.45 Å), 0.08 eV higher; Mo1–Y2 (3.35 Å), 0.19 eV higher; Mo2–Y2 (3.41 Å), 0.20 eV higher; Mo2–Y2 (3.86 Å), 0.45 eV higher.", "The remaining notes are on the crystal's structure and ground state.", "The crystal's relaxation began in space group C2/m with 19 atoms in the primitive cell, and didn't keep that symmetry."]}, "run_times": {"this_property": ["The learned potential PET-OMat, relaxations of a supercell with an antisite pair (114 atoms, 7 defect positions): 3.4 min on 16 vCPUs (AMD EPYC).", "r²SCAN+U relaxation in a fixed cell, 9 runs (114 atoms, 9 k-points, spin-polarised): from 5.7 min (8 steps) to 22 min (13 steps) on 16 vCPUs (AMD EPYC), summing to 87 min.", "r²SCAN+U single point, 13 runs (spin-polarised): from 16 s (19 atoms, 54 k-points) to 4.6 min (114 atoms, 12 k-points) on 16 vCPUs (AMD EPYC), summing to 34 min.", "r²SCAN+U single point (114 atoms, 9 k-points, spin-polarised): 11 min on 16 vCPUs (AMD EPYC).", "Together these used 36 vCPU-hours.", "Its runs, timed or not, include those on the perfect crystal."]}}